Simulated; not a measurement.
{"property": "capture of carriers at a defect's level", "host": "4H-SiC", "formula": "SiC", "space_group": "P6_3mc", "defect": "Ga on a site of Si next to a vacancy of C", "symbol": "Ga_Si–v_C", "level": "(0/-1)", "lies_on": "the hexagonal site of Si and the quasi-cubic site of C", "series": ["Capture at the levels of Ga_Si–v_C in 4H-SiC", "Capture at the (0/-1) level of Ga_Si in 4H-SiC, alone and with a neighbouring defect", "Capture at the (0/-1) level of v_C in 4H-SiC, alone and with a neighbouring defect"], "method": "Every value is calculated by DFT, and not measured, in our plane-wave PAW DFT code. Each is under its method's name: the screened hybrid HSE06; DD-r²SCAN, which is r²SCAN with a share of 1/ε∞ = 0.151 of unscreened exact exchange; the middle-range hybrid HISS; or plain r²SCAN, whose gap is too narrow. The cell has 160 sites, on r²SCAN's lattice, with a shifted 2×2×2 k-mesh and smooth cutoffs centred on 390 eV (HSE06, DD-r²SCAN, HISS and r²SCAN). Each charge's start came from a search of many sites, shapes and spins in r²SCAN and HSE06, on an earlier build. HSE06 relaxed those starts. To find two states that a downhill path joins, one charge's structure is then given the other charge and relaxed. Each method relaxed both states at those spins, and followed each along the line through the minima, with closed shells kept unpolarised. Lower electronic states were searched for at both minima's structures, and not at the other points. The points take a looser SCF tolerance than the default, which moved a test's energy by under 0.2 meV. Where the carrier leaves its orbital on the defect, the difference of the two curves is extended as a straight line. Levels have Kumagai and Oba's correction (Phys. Rev. B 89, 195205), and count from that method's own band edges. The ions beyond the cell are added, as a second vibration that a point charge displaces, to the relaxation energies, Huang–Rhys factors, light, barriers and cross-sections. Cross-sections follow Alkauskas, Yan and Van de Walle (Phys. Rev. B 90, 075202), on each method's anharmonic curves. All take HSE06's electron–phonon coupling with the bands within 26 meV of the edge, uncorrected for the cell's charge, and a point charge's Sommerfeld factor at HSE06's harmonic mean mass. That analysis is by our own code. There is no spin–orbit coupling, dispersion term, vibrational entropy or narrowing of the gap by vibrations.", "lab_check": {"result": "This kind missed most of the marks that were set before it was compared with measurements. Only its levels passed. The figures are HSE06's, mostly for Si, Ge and GaN, and no gate oxide or silicon nitride was checked.", "levels": "Passed in HSE06 and DD-r²SCAN, and missed in the other two. 55 of 57 were found, and missed by 0.13 eV on average (10% of the gap), and by up to 0.67. DD-r²SCAN's missed by 0.13, HISS's by 0.18 and r²SCAN's by 0.28. Differences within a host missed by 0.14 eV, which is 90% of their mean size, though those over 0.2 eV had the right sign in 93% of pairs. The only three in oxides (Ga₂O₃ and ZnO) were all about 0.4 eV too shallow (34 to 71% of their depth). HSE06's gaps of GaN and AlN are 8% too narrow, and the other hybrids' 5 to 16% too wide. Oxides' gaps may be further off.", "relaxation_energies": "Missed. 20 were too large by 0.17 eV on average (53% of the measured mean), as an offset and not a factor, and the other hybrids' were larger still. In GaN about 0.07 eV of that comes from how the measured ones are defined. Changes within a host were good to 28%, and those over 0.1 eV had the right sign in 96% of pairs. Ten phonon energies were 37% too low, largely as they leave out the ions beyond the cell.", "light": "Missed. All 16 energies were too low, by 0.45 eV on average (17%; DD-r²SCAN's missed by 12% and HISS's by 11%) and by up to 1.3 in ZnO, though changes over 0.2 eV within a host all had the right sign. Ten widths in GaN were within 11% on average, but their order was unreliable.", "cross_sections": "Missed badly. 30 of 44 got a value. The 16 that release under three times their relaxation energy were off by a median factor of 10, and by up to 10⁵. The other 14 were off by a median factor of about 6,000, and by up to 10¹⁰ or more, nearly all too low, as were all 7 at attractive centres.", "barriers": "Missed. The cross-sections' own had a value for only 11, which missed by 0.02 eV on average, or as much as their size. Of the 16 classical barriers on the curves, 8 were under 0.1 eV, and the rest were 0.12 to 2.3 eV. So a high barrier or a small cross-section here doesn't show that the real capture is slow."}, "known_error": "A random sample, of 69 levels of 25 defects, was repeated in HSE06 in a cell about twice as large, at one k-point. In gaps over 2 eV the levels moved by 0.3% of the gap on average, the relaxation energies by 1.5% of their mean and the barriers by 5% of theirs. In narrower gaps those were 1.3%, 7% and 27%, the last mostly in a few cases. Cross-sections typically moved under twofold, but at worst by over 10⁵ (in Ge). By the later, fuller set of those repeats, about one in nine distances between the minima, and one in seven Huang–Rhys factors, moved by 10% or more. Searching 26 crossings in all coordinates changed their barriers by about 20% of their mean, and lowered 5 by over 0.1 eV. In a small cell, VASP's HSE06 repeated 172 sums of the two relaxation energies to 0.3% of their mean in the wider gaps, and to 0.5% in the narrower. In one more it ended in another electronic state, and was 55% higher. A barrier that rests on an extended curve is rough. Searching 61 defects again, with three times the random moves, found a lower state at 7 of their 183 stable charges (4%).", "definitions": "Q is the mass-weighted distance along the straight line from the higher charge's minimum (x = 0) to the lower's (x = 1). A charge's relaxation energy is its energy at the other's structure above its own minimum. Its phonon energy is from the cell's curvature along Q about that minimum, and its Huang–Rhys factor counts the phonons in its relaxation. A barrier on the curves is the least classical energy at which the two states meet, with the carrier at its band's edge. Tunnelling or a crossing off the line can make a real activation energy far lower, and a repulsive centre's field adds to it. Marcus's is (released − λ)²/4λ, for the mean relaxation energy λ, where the two are within twofold. A capture is inverted if it releases more than the final charge's relaxation energy. Light's energies are vertical ones, between the level and that band's edge. They're given where they lie in the gap and both charges keep the carrier on the defect, and don't show that it glows. A width is at half height, for a Gaussian. It takes one vibration along the line for all those in the cell, and so is narrower than they would give wherever soft and stiff ones both take part. A cross-section is for direct capture by many phonons alone, into one final structure, and is the coefficient over √(3kT/m), with the density-of-states mass. It leaves out capture through excited or hydrogen-like states, other vibrations, Auger capture and light, so a real one can be far larger. The carrier is taken to be in its band, though many oxides trap holes by themselves. A host's atom between the sites, with an empty site beside it, has sometimes just swung aside by about 1 Å, with its bonds whole. A small v is a vacancy.", "notes_with_values_in_HSE06_unless_they_name_another_method": ["Some of these results are doubtful; see the notes after them."], "band_gap_eV": {"HSE06": 3.14, "DD-r²SCAN": 3.5, "HISS": 3.68, "r²SCAN": 2.61}, "level_above_valence_band_eV": {"HSE06": 2.45, "DD-r²SCAN": 2.67, "HISS": 2.85, "r²SCAN": 2.1}, "distance_between_the_minima_u½Å": {"HSE06": 2.14, "DD-r²SCAN": 2.18, "HISS": 2.29, "r²SCAN": 2.08}, "longest_move_of_an_atom_Å": {"HSE06": 0.17, "DD-r²SCAN": 0.17, "HISS": 0.18, "r²SCAN": 0.17}, "part_of_each_relaxation_energy_from_ions_beyond_the_cell_eV": 0.09, "states": [{"charge": 0, "net_spin_μB": 1, "structure_in_HSE06": "One Ga lies on a 4-fold site of Si, with 3 C at 1.97 to 1.99 Å. A 4-fold site of C is empty, 1.88 Å from the Ga.", "relaxation_energy_eV": {"HSE06": 0.64, "DD-r²SCAN": 0.67, "HISS": 0.73, "r²SCAN": 0.61}, "phonon_energy_meV": {"HSE06": 29, "DD-r²SCAN": 30, "HISS": 30, "r²SCAN": 30}, "Huang_Rhys_factor": {"HSE06": 19.0, "DD-r²SCAN": 20.0, "HISS": 22.0, "r²SCAN": 18.0}}, {"charge": -1, "net_spin_μB": 0, "structure_in_HSE06": "One Ga lies on a 4-fold site of Si, with 3 C at 1.99 to 2.08 Å. A 4-fold site of C is empty, 1.79 Å from the Ga.", "relaxation_energy_eV": {"HSE06": 0.58, "DD-r²SCAN": 0.61, "HISS": 0.66, "r²SCAN": 0.55}, "phonon_energy_meV": {"HSE06": 34, "DD-r²SCAN": 35, "HISS": 34, "r²SCAN": 34}, "Huang_Rhys_factor": {"HSE06": 15.0, "DD-r²SCAN": 16.0, "HISS": 17.0, "r²SCAN": 14.0}}], "electron_capture": {"reaction": "Ga_Si–v_C(0) + e⁻ → Ga_Si–v_C(-1)", "centre": "neutral", "energy_released_eV": {"HSE06": 0.69, "DD-r²SCAN": 0.83, "HISS": 0.83, "r²SCAN": 0.5}, "barrier_on_the_curves_eV": {"HSE06": 0.01, "DD-r²SCAN": 0.03, "HISS": 0.02, "r²SCAN": 0.0}, "Marcus's_barrier_eV": {"HSE06": 0.0, "DD-r²SCAN": 0.01, "HISS": 0.01, "r²SCAN": 0.0}, "emitted_light_eV": {"HSE06": 0.11, "DD-r²SCAN": 0.22, "HISS": 0.17}, "absorbed_light_that_frees_the_carrier_eV": {"HSE06": 1.33, "DD-r²SCAN": 1.5, "HISS": 1.56, "r²SCAN": 1.12}, "direct_multiphonon_cross_section_at_300_K_cm²": {"HSE06": 3.7e-16, "DD-r²SCAN": 2.2e-16, "HISS": 3.2e-16, "r²SCAN": 3.7e-16}, "its_range_among_the_hybrids_in_decades": 0.2, "in_HSE06": {"coupling_eV_per_u½Å": 0.0067, "coupling_taken_at": "Ga_Si–v_C(-1)", "Sommerfeld_factor_at_300_K": 1.0, "coefficient_at_300_K_cm³_per_s": 7.3e-09, "cross_section_cm²": {"150 K": 5e-16, "450 K": 3e-16}, "its_activation_energy_near_300_K_eV": -0.01}}, "hole_capture": {"reaction": "Ga_Si–v_C(-1) + h⁺ → Ga_Si–v_C(0)", "centre": "attractive", "energy_released_eV": {"HSE06": 2.45, "DD-r²SCAN": 2.67, "HISS": 2.85, "r²SCAN": 2.1}, "barrier_rests_on_an_extended_curve_in": "HISS and r²SCAN", "barrier_on_the_curves_eV": {"DD-r²SCAN": "not found, as too few points count", "HISS": "over 2.5"}, "Marcus's_barrier_eV": {"HSE06": 1.39, "DD-r²SCAN": 1.61, "HISS": 1.69, "r²SCAN": 1.0}, "emitted_light_eV": {"HSE06": 1.81, "DD-r²SCAN": 2.0, "HISS": 2.13, "r²SCAN": 1.49}, "its_width_at_0_K_eV": {"HSE06": 0.4, "DD-r²SCAN": 0.41, "HISS": 0.42, "r²SCAN": 0.39}, "absorbed_light_that_frees_the_carrier_eV": {"HSE06": 3.03, "DD-r²SCAN": 3.28, "HISS": 3.51}, "doubts_on_the_cross_section": "In HSE06 the capture releases over three times its relaxation energy, where one vibration gives far too little, and other routes usually take over. An attractive centre often captures much faster through its hydrogen-like states.", "direct_multiphonon_cross_section_at_300_K_cm²": {"HSE06": 3.4e-24, "HISS": "under 1e-24", "r²SCAN": 1.4e-21}, "in_HSE06": {"coupling_eV_per_u½Å": 0.02, "coupling_taken_at": "Ga_Si–v_C(0)", "Sommerfeld_factor_at_300_K": 13.0, "coefficient_at_300_K_cm³_per_s": 3.1e-17, "cross_section_cm²": {"150 K": "under 1e-24", "450 K": 2.1e-23}, "its_activation_energy_near_300_K_eV": 0.09}}, "agreement_between_methods": {"the_level_lies": {"in the gap's upper half": "HSE06, DD-r²SCAN, HISS and r²SCAN"}, "the_lower_barrier_on_the_curves_is": {"the electron's": "HSE06, HISS and r²SCAN"}, "the_electron's_capture_is": {"inverted": "HSE06, DD-r²SCAN and HISS", "not inverted": "r²SCAN"}, "the_hole's_capture_is": {"inverted": "HSE06, DD-r²SCAN, HISS and r²SCAN"}, "range_of_λ_among_the_hybrids_as_percent_of_its_mean": 13}, "atoms_in_HSE06": {"orbital_that_takes_the_carrier": "By Löwdin's projections at x = 0.5 and one k-point, which can make like atoms differ, it has 29% on Si3 (mostly p), 15% on Si2 (mostly p), 9% on Si1 (mostly p) and 6% on Ga1 (mostly p), and 6% on the half of the atoms that is furthest from the defect.", "bonds_and_near_distances_that_change_most_Å_from_0_to_-1": ["Si2–Si1 2.975 → 2.666", "Si3–Ga1 3.094 → 2.807", "C5–Si1 1.923 → 2.026", "C4–Si2 1.907 → 1.995", "C3–Ga1 1.991 → 2.075", "Si3–Si2 3.253 → 3.171", "Si3–C7 1.895 → 1.970", "Si4–C6 1.905 → 1.879", "Si5–C8 1.884 → 1.859"], "shortest_distances_between_a_vacancy's_neighbours_Å": ["Si–Si 2.97 → 2.67 (3.08 in the perfect crystal)", "Si–Ga 3.09 → 2.81 (3.08 in the perfect crystal)", "Ga–Si 3.05 → 3.00 (3.08 in the perfect crystal)", "Si–Ga 3.13 → 3.07 (3.08 in the perfect crystal)", "Si–Si 3.13 → 3.08 (3.08 in the perfect crystal)", "Si–Si 3.25 → 3.17 (3.08 in the perfect crystal)"], "columns": "atom | place at x = 0, in Å from the defect's middle | move to x = 1, in Å | moments at x = 0 and 1, in μB | Bader charges likewise", "nearest_atoms": ["Ga1 | 0.77 -0.44 0.33 | -0.04 0.14 0.03 | 0.03 0.00 | 1.17 1.11", "Si1 | -2.28 -0.46 0.23 | 0.03 0.01 -0.17 | 0.07 0.00 | 2.16 2.03", "Si2 | -0.83 0.35 -2.24 | -0.12 -0.06 0.10 | 0.17 0.00 | 2.16 2.02", "Si3 | -0.75 2.26 0.39 | 0.10 -0.10 0.01 | 0.28 0.00 | 2.06 1.83", "C1 | 2.36 0.50 -0.36 | 0.03 0.01 0.01 | 0.01 0.00 | -2.60 -2.63", "C2 | 0.75 -0.43 2.30 | 0.02 0.00 0.03 | 0.01 0.00 | -2.60 -2.63", "C3 | 0.74 -2.30 -0.37 | -0.01 0.06 0.01 | 0.01 0.00 | -2.60 -2.60", "C4 | 0.73 1.29 -2.79 | -0.05 -0.03 0.05 | 0.00 0.00 | -2.81 -2.76", "C5 | -2.28 -0.43 2.15 | 0.02 0.01 -0.06 | 0.00 0.00 | -2.80 -2.75", "C6 | -3.82 0.45 -0.34 | -0.04 0.00 -0.01 | 0.01 0.00 | -2.84 -2.86", "C7 | -2.29 3.09 -0.32 | 0.04 -0.05 0.01 | 0.02 0.00 | -2.84 -2.80", "C8 | 0.78 3.11 -0.31 | 0.03 0.03 0.01 | 0.03 0.00 | -2.85 -2.87", "Si4 | -5.37 -0.46 0.30 | 0.00 0.00 -0.01 | 0.00 0.00 | 2.84 2.85", "Si5 | 0.77 4.89 0.31 | 0.01 0.00 0.00 | 0.02 0.00 | 2.85 2.86"]}, "curves_in_HSE06": {"columns": "x | Q in u½Å | the cell's energy in eV above its own minimum, of Ga_Si–v_C(0) | of Ga_Si–v_C(-1). Brackets mark a point that the curve leaves out, as one charge's electrons are changing their state there or before it, and a dash one that wasn't obtained.", "points": ["-2.15 | -4.60 | 2.622 | –", "-1.68 | -3.60 | 1.457 | –", "-1.18 | -2.53 | 0.642 | (1.628)", "-0.53 | -1.13 | 0.122 | 0.943", "0.00 | 0.00 | 0.000 | 0.493", "0.25 | 0.54 | 0.031 | 0.300", "0.50 | 1.07 | 0.128 | 0.143", "0.75 | 1.61 | 0.299 | 0.038", "1.00 | 2.14 | 0.547 | 0.000", "1.90 | 4.06 | 2.151 | 0.632", "2.29 | 4.91 | 3.262 | 1.435", "2.68 | 5.73 | (4.659) | 2.644"]}, "host_crystal": {"primitive_cell_Å": ["3.0779 0.0000 0.0000", "-1.5390 2.6655 0.0000", "0.0000 0.0000 10.0772"], "supercell_matrix": [[0, 4, 0], [2, -1, -1], [-5, -2, 0]], "nearest_image_Å": 12.3, "means_over_directions_in_r²SCAN": {"optical_permittivity": 6.64, "static_permittivity": 10.0, "mean_longitudinal_optical_phonon_meV": 121}, "masses_of_one_band_and_valley_in_HSE06": {"electron": {"density_of_states": 0.35, "harmonic_mean": 0.34}, "hole": {"density_of_states": 1.6, "harmonic_mean": 0.68}}}, "notes_on_the_results": {"notes_with_values_in_HSE06_unless_they_name_another_method": ["This Ga_Si–v_C(0) lies 0.02 eV above the lowest that was found at that charge. The level between the two charges' lowest states is at 2.47 eV from the valence band's edge.", "At the other charge's structure Ga_Si–v_C(-1) has a lower electronic state than the one whose values are given: by 0.12 eV in DD-r²SCAN (net spin 0 μB), 0.07 eV in HISS (net spin 0 μB) and 0.08 eV in r²SCAN (net spin 0 μB)."]}, "run_times": ["HSE06 relaxation and search for lower electronic states in our DFT code, 3 runs (159 atoms): 19 to 45 s each on one H200.", "HSE06 in our DFT code: both charges' relaxations, the points of both curves, and the searches for lower electronic states (159 atoms): 161 s on one H200.", "HSE06 relaxation of the perfect supercell, and band edges in the primitive cell, in our DFT code (160 atoms): 12 s on one H200.", "HSE06 electron–phonon couplings with the band edges in our DFT code (159 atoms): 111 s on one H200.", "DD-r²SCAN in our DFT code: both charges' relaxations, the points of both curves, and the searches for lower electronic states (159 atoms): 241 s on one H200.", "DD-r²SCAN relaxation of the perfect supercell, and band edges in the primitive cell, in our DFT code (160 atoms): 15 s on one H100.", "HISS in our DFT code: both charges' relaxations, the points of both curves, and the searches for lower electronic states (159 atoms): 217 s on one H200.", "HISS relaxation of the perfect supercell, and band edges in the primitive cell, in our DFT code (160 atoms): 33 s on one H200.", "r²SCAN in our DFT code: both charges' relaxations, the points of both curves, and the searches for lower electronic states (159 atoms): 880 s on 32 vCPUs (AMD EPYC).", "r²SCAN relaxation of the perfect supercell, and band edges in the primitive cell, in our DFT code (160 atoms): 17 s on 32 vCPUs (AMD EPYC)."]}